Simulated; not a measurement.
{"formula": "Cs2AuBr", "space_group": "P4/mmm", "property": "vacancy", "of": {"defect": "Br vacancy", "charge": 0}, "method": {"name": "r²SCAN+rVV10 supercell, relaxed in a fixed cell", "program": "dft", "known_error": "In 25 pure metals the vacancy's energy was 0.3 eV from the measured one on average and up to 1.1 eV off, and five vacancies other than O's in compounds with a gap were 0.2 to 1.1 eV too low; no alloy or metallic compound was checked, and of magnetic compounds only two oxides, whose O vacancies were 0.3 and 0.9 eV too high."}, "notes": ["It is in a supercell of 64 atoms that repeats every 14.7 Å.", "In the compound the chemical potential of Br is at most its element's, and wherever it is lower, the vacancy costs less by as much.", "Only the neutral defect was calculated, though in a crystal with a gap a charged one may cost less.", "The values leave out spin–orbit coupling.", "The remaining notes are on the crystal's structure and ground state.", "In our tests on compounds of Rh, Ir, Pd, Pt or Au with oxygen or a halogen, the gap in r²SCAN+rVV10 was typically 30 to 50% narrower than HSE06's, which may itself be too wide."], "values": {"formation_energy_with_its_atom_put_in_its_element_eV": 4.22, "the_same_with_no_atom_moved_eV": 4.26, "element_as": "solid Br₂ (space group Cmce)", "change_of_net_moment_muB": null}, "structure": {"cell": {"a": 4.22, "c": 8.521}, "sites": [["Cs", "2g", 0, 0, 0.2508], ["Au", "1c", 0.5, 0.5, 0], ["Br", "1d", 0.5, 0.5, 0.5]], "relaxed_in": "r²SCAN+rVV10", "starting_structure": "a calculated one from the Alexandria database"}, "ground_state": {"method": "r²SCAN+rVV10", "program": "dft", "energy_above_hull_meV_per_atom": 9, "magnetic_order": "none"}, "notes_on_the_results": {"notes": ["Relaxing moves the nearest atoms: 8 Cs by 0.06 Å outwards; 4 Br by 0.06 Å inwards; 2 Au by 0.09 Å inwards.", "It has a moment of 0.75 μB. This cell's electrons don't divide between the spins in whole numbers, as a lone defect's would, so its moment is unsure. The crystal's gap in r²SCAN+rVV10 is 2.60 eV, and the vacancy leaves 1.0 electrons in levels about 0.1 eV under the conduction band. In so small a cell, the vacancy's energy can lie 0.5 eV from a lone one's.", "A learned potential (PET-OMat) gave DFT its first guess, and found no other low minimum by pushing the atoms around this vacancy."]}, "run_times": {"this_property": ["The learned potential PET-OMat, relaxations of a supercell with a vacancy (63 atoms, 1 defect position): 37 s on 16 vCPUs (AMD EPYC).", "r²SCAN+rVV10 relaxation in a fixed cell, 3 runs (4 k-points): from 20 s (64 atoms, 2 steps) to 91 s (63 atoms, spin-polarised, 5 steps) on 16 vCPUs (Intel Xeon), summing to 2.8 min.", "r²SCAN+rVV10 single point, 4 runs (63 atoms, spin-polarised): from 33 s (2×2×2 k-mesh) to 97 s (4 k-points) on 16 vCPUs, summing to 3.5 min.", "r²SCAN+rVV10 single point, 2 runs (4 atoms): 6 s (64 k-points) and 7 s (128 k-points) on 4 vCPUs (Intel Xeon).", "Together these used 1.9 vCPU-hours.", "Its runs, timed or not, include those on the perfect crystal, but not any shared ones behind its element's energy."]}}